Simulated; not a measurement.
{"formula": "Ba4Ag3Au", "space_group": "Pmm2", "property": "electric field gradients and quadrupole couplings", "method": {"name": "r²SCAN", "program": "dft", "known_error": "These runs use's own PAW data, which differ from the ground state's."}, "notes": ["The gradients are for atoms at rest. Vzz is the tensor's principal value of largest size. A coupling is the size of eQVzz/h, for the isotope's tabulated quadrupole moment Q (Stone, IAEA, INDC(NDS)-0833, 2021). A site's number counts its element's sites in the structure's order.", "Spin–orbit coupling is left out, which can move the gradients at and beside Au. In our tests it moved some heavy elements' by next to nothing, and Bi's in Bi₂Se₃ by over half."], "caution": "Some of these results are doubtful; see the notes after them.", "structure": {"cell": {"a": 4.628, "b": 4.952, "c": 12.44}, "sites": [["Ba", "1a", 0, 0, 0], ["Ba", "1b", 0, 0.5, 0.2672], ["Ba", "1c", 0.5, 0, 0.4978], ["Ba", "1d", 0.5, 0.5, 0.7789], ["Ag", "1a", 0, 0, 0.7035], ["Ag", "1b", 0, 0.5, 0.571], ["Ag", "1c", 0.5, 0, 0.2041], ["Au", "1d", 0.5, 0.5, 0.0622]], "relaxed_in": "r²SCAN", "starting_structure": "a calculated one from the Alexandria database"}, "values": {"sites": {"Ba1": {"Vzz_1e21_V_per_m2": 4.59, "asymmetry": 0.4, "isotope": "137Ba", "quadrupole_coupling_size_MHz": 26.2, "highest_NQR_line_MHz": 13.5}, "Ba2": {"Vzz_1e21_V_per_m2": 3.18, "asymmetry": 0.64, "isotope": "137Ba", "quadrupole_coupling_size_MHz": 18.2, "highest_NQR_line_MHz": 9.67}, "Ba3": {"Vzz_1e21_V_per_m2": 2.35, "asymmetry": 0.21, "isotope": "137Ba", "quadrupole_coupling_size_MHz": 13.4, "highest_NQR_line_MHz": 6.75}, "Ba4": {"Vzz_1e21_V_per_m2": 1.4, "asymmetry": 0.57, "isotope": "137Ba", "quadrupole_coupling_size_MHz": 8.01, "highest_NQR_line_MHz": 4.21}, "Ag1": {"Vzz_1e21_V_per_m2": 5.07, "asymmetry": 0.84}, "Ag2": {"Vzz_1e21_V_per_m2": 5.49, "asymmetry": 0.46}, "Ag3": {"Vzz_1e21_V_per_m2": 5.05, "asymmetry": 0.5}, "Au": {"Vzz_1e21_V_per_m2": 10.7, "asymmetry": 0.76, "Vzz_axis": "along a", "isotope": "197Au", "quadrupole_coupling_size_MHz": 142, "highest_NQR_line_MHz": 77.3}}}, "ground_state": {"method": "r²SCAN", "program": "dft", "energy_above_hull_meV_per_atom": 5, "magnetic_order": "none"}, "notes_on_the_results": {"notes": ["By Löwdin's projections in the DFT code, Au's d orbitals hold 9.73 electrons, and dxy + dx²−y² − (dxz + dyz)/2 − dz² is 0.00, with z along the axis of Vzz. These counts move charge from anions to cations, so they compare only between sites with like neighbours, and to about 0.03 electron. A positive imbalance makes Vzz more positive, but uneven p orbitals, which aren't counted, often outweigh it.", "The gradient at Au is less sure than the known error says. Those of linear gold(I) were 11 to 38% too small, and those of square-planar gold(III) up to 1.9 mm/s off, most of all where the measured one is near zero.", "At Ba1, Ba2, Ba3, Ba4, Ag1, Ag2 and Ag3, a coarser mesh of k-points may change the gradient by up to a quarter, or by 0.04 × 10²¹ V/m² where it is small.", "Where the asymmetry is near 1, Vzz's sign and axis say little.", "The remaining notes are on the crystal's structure and ground state.", "Another structure of this formula, one from OQMD in space group Pm, lies 5 meV per atom below the crystal."]}, "run_times": {"this_property": ["r²SCAN single point with electric field gradients (8 atoms, 1,430 k-points): 2.9 min on 4 vCPUs (Intel Xeon).", "r²SCAN single point with electric field gradients on a coarser k-mesh as a check (8 atoms, 660 k-points): 2.0 min on 4 vCPUs (Intel Xeon).", "r²SCAN single point (8 atoms, 336 k-points): 37 s on 4 vCPUs (AMD EPYC).", "Together these used 22 vCPU-minutes."]}}